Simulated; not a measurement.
{"material": "amorphous Al₀.₇Nb₀.₃O₁.₈ on GaN", "family": "amorphous insulators on GaN and silicon carbide", "design": {"channel": "GaN", "host": "Al", "guest": "Nb", "share": 0.3, "nitrogen": 0}, "what": "one cell of amorphous Al₀.₇Nb₀.₃O₁.₈", "formula": "Al28Nb12O72", "method": "Quenched from the melt with the learned potential PET-MAD, which also gave the vibrations, and relaxed with its cell in r²SCAN (our DFT code). The gap with vibrations is from one snapshot, so its difference from the gap at rest is noisy. A gap is at Γ. It passes over one filled level for every 20 anions, and up to as many empty ones that are spread over fewer than ten atoms. Our DFT code is version 0.2.0, and VASP is version 6.6.1, in our patched build r10. PET-MAD gives forces in two ways, as the gradient of its energy and by a quicker direct prediction, which needn't agree with it. This cell was quenched with the gradient, and the glasses in the method's own check against measurements with the direct forces. The optical permittivity is from r²SCAN in VASP.", "check_against_measurements": {"summary": "Barriers for holes were compared with 18 photoemission values from three groups, mostly of simple oxides on GaN. A change of insulator within one group's values was 0.63 eV off, against 1.03 eV for predicting no change, but among the metal oxides alone it was hardly better than predicting no change. Barriers for electrons failed the same check (1.6 eV off, no better than no change), and oxynitrides, the interface's own dipole and the other properties are unchecked.", "properties": {"barrier for holes": {"bar": "missed, with an error in a change of 0.63 eV, where 0.5 was allowed and predicting no change gives 1.03", "least_change_taken_as_resolved": "0.65 eV"}}, "failed": {"barrier for electrons": "an error in a change of 1.63 eV, against a bar of 0.50 and 1.60 for predicting no change"}}, "known_limit": "Against 12 measured cases on GaN and SiC, ten of this method's conduction edges were within about 0.8 eV, as often high as low. MgO's was about 3 eV too low, and that of an oxide of Al and Ti 1.5 eV too high. So a change in the barrier for electrons between insulators was no better than predicting none.", "caveats": ["By our own rule, a cell is partly crystallised if its cations' strongest Bragg peak is over half a perfect crystal's. Glassy ones have 0.15 to 0.4 of it, and some lie between.", "The hybrid's gaps of these glasses can miss those of real films by about 2 eV either way. Silica's is 9.9 eV against a measured 8.9 (Afanas'ev and Stesmans, 2000), and MgO's barriers on GaN are 2.3 eV for holes and 0.1 for electrons, against a measured 1.2 and 2.8 (Supardan and colleagues, 2019)."], "quench_ps": 13.8, "partly_crystallised": false, "density_g_cm3": 3.219, "optical_permittivity_zz": 2.971, "gap_ev": {"r2scan": 4.157, "hse06": 5.298, "dielectric_dependent_pbe0": 6.927, "dielectric_dependent_pbe0_with_vibrations": 6.601}, "cations": {"Al": {"anions_around": 4.357, "median_bond_angstrom": 1.799}, "Nb": {"anions_around": 5.167, "median_bond_angstrom": 1.918}}, "largest_force_left_ev_angstrom": 0.042, "structure_from_learned_potential": {"lattice_angstrom": [[11.597, 0.0, 0.0], [0.0, 11.597, 0.0], [0.0, 0.0, 11.597]], "sites_fractional": [["O", 0.1792, 0.3925, 0.1384], ["O", 0.7991, 0.9418, 0.7295], ["O", 0.5291, 0.3615, 0.6403], ["O", 0.2239, 0.983, 0.3102], ["Al", 0.0865, 0.9763, 0.3965], ["Al", 0.5641, 0.7404, 0.1861], ["Al", 0.9901, 0.0259, 0.1349], ["Al", 0.1621, 0.4574, 0.9879], ["O", 0.5355, 0.4897, 0.9544], ["O", 0.9345, 0.1582, 0.6605], ["O", 0.7003, 0.6937, 0.1158], ["Al", 0.5018, 0.9926, 0.0988], ["O", 0.8597, 0.771, 0.9207], ["O", 0.9217, 0.7533, 0.655], ["O", 0.7527, 0.0719, 0.2826], ["Nb", 0.8987, 0.4606, 0.8422], ["Al", 0.7873, 0.4955, 0.4248], ["O", 0.3951, 0.3502, 0.1181], ["O", 0.4447, 0.9572, 0.964], ["Al", 0.8914, 0.8336, 0.7834], ["O", 0.0401, 0.6298, 0.5287], ["Al", 0.022, 0.2449, 0.4198], ["O", 0.8792, 0.2405, 0.4611], ["Al", 0.8033, 0.4028, 0.1809], ["O", 0.294, 0.4336, 0.9097], ["O", 0.1975, 0.4873, 0.6358], ["Al", 0.8144, 0.6754, 0.2178], ["O", 0.9269, 0.3866, 0.0943], ["O", 0.2704, 0.2288, 0.3086], ["O", 0.7635, 0.2818, 0.2722], ["O", 0.2375, 0.4725, 0.3495], ["O", 0.8774, 0.4479, 0.5375], ["O", 0.7955, 0.7989, 0.3202], ["Al", 0.6991, 0.7337, 0.4213], ["O", 0.2064, 0.5993, 0.0392], ["O", 0.1142, 0.1241, 0.1469], ["O", 0.0001, 0.9381, 0.5304], ["O", 0.3172, 0.105, 0.5433], ["O", 0.7059, 0.3346, 0.0794], ["Al", 0.1215, 0.3575, 0.663], ["Nb", 0.613, 0.2649, 0.7289], ["Nb", 0.5264, 0.3497, 0.4553], ["O", 0.2216, 0.8234, 0.9102], ["Nb", 0.0732, 0.7774, 0.5736], ["O", 0.3473, 0.3251, 0.512], ["O", 0.5383, 0.1232, 0.7049], ["O", 0.3758, 0.6888, 0.8776], ["O", 0.472, 0.9199, 0.5372], ["Nb", 0.4647, 0.7356, 0.5176], ["O", 0.3702, 0.7732, 0.3918], ["Nb", 0.2924, 0.7269, 0.0327], ["Al", 0.1966, 0.2111, 0.8702], ["Nb", 0.0499, 0.2886, 0.1278], ["O", 0.9349, 0.7032, 0.1389], ["O", 0.0185, 0.9133, 0.7916], ["O", 0.4483, 0.383, 0.3236], ["O", 0.5465, 0.8872, 0.1891], ["Al", 0.3066, 0.3717, 0.2496], ["Al", 0.8287, 0.9377, 0.271], ["O", 0.9006, 0.1518, 0.0946], ["Nb", 0.2854, 0.4752, 0.5014], ["Al", 0.6713, 0.407, 0.9462], ["O", 0.7724, 0.0435, 0.5], ["Al", 0.3118, 0.7884, 0.7739], ["O", 0.1384, 0.8254, 0.4203], ["O", 0.8088, 0.5253, 0.2715], ["O", 0.1213, 0.316, 0.5124], ["Nb", 0.7435, 0.1722, 0.1423], ["O", 0.418, 0.5639, 0.5066], ["O", 0.6485, 0.4473, 0.4414], ["O", 0.1948, 0.0615, 0.9127], ["Al", 0.9251, 0.8213, 0.0517], ["Al", 0.3396, 0.0606, 0.9685], ["O", 0.7801, 0.5249, 0.9609], ["O", 0.8478, 0.9343, 0.1209], ["Al", 0.506, 0.6411, 0.9355], ["O", 0.1102, 0.2961, 0.9614], ["O", 0.457, 0.6851, 0.0808], ["O", 0.6275, 0.7019, 0.8845], ["Al", 0.258, 0.8352, 0.3191], ["Al", 0.75, 0.1698, 0.4075], ["Nb", 0.8786, 0.0198, 0.6149], ["Al", 0.2396, 0.2095, 0.4666], ["Al", 0.1157, 0.9327, 0.9004], ["Al", 0.2499, 0.1023, 0.2231], ["O", 0.6208, 0.7595, 0.5436], ["O", 0.6024, 0.2122, 0.4325], ["O", 0.2594, 0.7953, 0.1728], ["O", 0.8009, 0.6367, 0.477], ["Al", 0.899, 0.6028, 0.5916], ["O", 0.3396, 0.9407, 0.7437], ["O", 0.9759, 0.3676, 0.7173], ["Al", 0.7444, 0.6753, 0.967], ["O", 0.0423, 0.9194, 0.034], ["O", 0.5647, 0.2931, 0.8917], ["O", 0.037, 0.5032, 0.9082], ["O", 0.6157, 0.0998, 0.0872], ["Al", 0.879, 0.3029, 0.6076], ["O", 0.3483, 0.2075, 0.919], ["O", 0.1075, 0.1223, 0.4336], ["O", 0.1928, 0.2499, 0.7311], ["O", 0.4035, 0.7371, 0.6595], ["Nb", 0.4187, 0.025, 0.6348], ["O", 0.1862, 0.7675, 0.6791], ["O", 0.9768, 0.9818, 0.2874], ["Nb", 0.4184, 0.3565, 0.9659], ["O", 0.8604, 0.5679, 0.7379], ["O", 0.361, 0.0741, 0.1244], ["O", 0.5941, 0.6864, 0.3251], ["O", 0.7607, 0.3513, 0.8323], ["O", 0.0199, 0.2995, 0.283], ["O", 0.7368, 0.2572, 0.6321]]}, "structure_after_r2scan": {"lattice_angstrom": [[11.522, -0.125, -0.207], [-0.125, 11.752, 0.146], [-0.207, 0.146, 11.522]], "sites_fractional": [["O", 0.177, 0.3943, 0.1283], ["O", 0.7937, 0.9363, 0.7216], ["O", 0.5352, 0.3596, 0.6363], ["O", 0.2241, 0.9895, 0.3196], ["Al", 0.0844, 0.9818, 0.3982], ["Al", 0.5804, 0.7409, 0.1722], ["Al", 0.9867, 0.0269, 0.1292], ["Al", 0.1759, 0.4904, 0.0021], ["O", 0.5304, 0.4901, 0.96], ["O", 0.9387, 0.1578, 0.6634], ["O", 0.7065, 0.7043, 0.0935], ["Al", 0.4943, 0.9861, 0.1199], ["O", 0.8604, 0.7686, 0.9163], ["O", 0.9178, 0.7483, 0.6537], ["O", 0.7498, 0.0704, 0.279], ["Nb", 0.9055, 0.4507, 0.8514], ["Al", 0.794, 0.4914, 0.4213], ["O", 0.3932, 0.3478, 0.12], ["O", 0.4124, 0.9331, 0.9969], ["Al", 0.887, 0.8302, 0.7772], ["O", 0.0393, 0.6314, 0.531], ["Al", 0.0215, 0.2479, 0.4134], ["O", 0.8804, 0.2466, 0.4598], ["Al", 0.8087, 0.3954, 0.1782], ["O", 0.2869, 0.438, 0.9146], ["O", 0.2017, 0.4869, 0.6326], ["Al", 0.8005, 0.6711, 0.2204], ["O", 0.9205, 0.3822, 0.0776], ["O", 0.2695, 0.232, 0.3115], ["O", 0.766, 0.2738, 0.2676], ["O", 0.2372, 0.4714, 0.3447], ["O", 0.8842, 0.4465, 0.5404], ["O", 0.8034, 0.8076, 0.3298], ["Al", 0.7076, 0.7292, 0.4172], ["O", 0.2224, 0.6218, 0.0534], ["O", 0.1143, 0.1231, 0.1444], ["O", 0.9999, 0.9394, 0.5296], ["O", 0.3206, 0.1075, 0.5474], ["O", 0.701, 0.3301, 0.0783], ["Al", 0.1251, 0.3588, 0.6633], ["Nb", 0.6192, 0.2663, 0.732], ["Nb", 0.5317, 0.3433, 0.4543], ["O", 0.2133, 0.8244, 0.9059], ["Nb", 0.0674, 0.7789, 0.5699], ["O", 0.3507, 0.3271, 0.5126], ["O", 0.5449, 0.1223, 0.712], ["O", 0.371, 0.6957, 0.8804], ["O", 0.4737, 0.9215, 0.5449], ["Nb", 0.457, 0.7423, 0.5274], ["O", 0.3668, 0.7778, 0.3945], ["Nb", 0.3061, 0.7543, 0.0353], ["Al", 0.1903, 0.2023, 0.8689], ["Nb", 0.0459, 0.2861, 0.1114], ["O", 0.9278, 0.7082, 0.1521], ["O", 0.0115, 0.9183, 0.7817], ["O", 0.4491, 0.3894, 0.3246], ["O", 0.5556, 0.8805, 0.2026], ["Al", 0.3058, 0.373, 0.2498], ["Al", 0.8276, 0.9402, 0.2689], ["O", 0.8939, 0.1507, 0.0899], ["Nb", 0.2875, 0.4743, 0.4991], ["Al", 0.6663, 0.4084, 0.9452], ["O", 0.779, 0.0506, 0.5], ["Al", 0.3078, 0.7941, 0.7756], ["O", 0.1324, 0.8287, 0.4182], ["O", 0.8164, 0.5149, 0.2673], ["O", 0.123, 0.3177, 0.511], ["Nb", 0.7373, 0.1682, 0.1367], ["O", 0.4141, 0.5739, 0.5093], ["O", 0.6556, 0.4395, 0.4409], ["O", 0.1914, 0.0547, 0.9113], ["Al", 0.9146, 0.8202, 0.0559], ["Al", 0.33, 0.057, 0.9836], ["O", 0.7787, 0.5229, 0.9561], ["O", 0.8417, 0.9354, 0.1175], ["Al", 0.5021, 0.6395, 0.9315], ["O", 0.0885, 0.2646, 0.9543], ["O", 0.4662, 0.692, 0.0762], ["O", 0.6225, 0.6903, 0.866], ["Al", 0.253, 0.8432, 0.3225], ["Al", 0.752, 0.1713, 0.4009], ["Nb", 0.8844, 0.0196, 0.6179], ["Al", 0.2398, 0.212, 0.4712], ["Al", 0.1069, 0.93, 0.8984], ["Al", 0.2476, 0.1074, 0.2288], ["O", 0.6164, 0.7524, 0.5264], ["O", 0.603, 0.2083, 0.4261], ["O", 0.2665, 0.8153, 0.1747], ["O", 0.8024, 0.6292, 0.4774], ["Al", 0.9017, 0.5965, 0.5956], ["O", 0.3476, 0.9438, 0.7511], ["O", 0.9813, 0.3649, 0.7245], ["Al", 0.7439, 0.6702, 0.9503], ["O", 0.0335, 0.9194, 0.0309], ["O", 0.5555, 0.301, 0.8877], ["O", 0.045, 0.502, 0.9191], ["O", 0.6052, 0.0922, 0.0847], ["Al", 0.8844, 0.3011, 0.6084], ["O", 0.3422, 0.203, 0.9304], ["O", 0.1054, 0.1259, 0.4368], ["O", 0.1996, 0.2527, 0.7321], ["O", 0.404, 0.7425, 0.6708], ["Nb", 0.4241, 0.0265, 0.6396], ["O", 0.1838, 0.7746, 0.6771], ["O", 0.9762, 0.988, 0.2836], ["Nb", 0.4119, 0.3558, 0.967], ["O", 0.8694, 0.5581, 0.7436], ["O", 0.3632, 0.0766, 0.1384], ["O", 0.6444, 0.666, 0.293], ["O", 0.7587, 0.3477, 0.8383], ["O", 0.0173, 0.2922, 0.2708], ["O", 0.7414, 0.2598, 0.6373]]}, "run_times": ["r²SCAN and HSE06 on the channel's crystal in our DFT code (4 atoms): 11 s on 16 vCPUs (Intel Xeon).", "melt and quench of the insulator on the channel with PET-MAD, 10 runs (289 atoms): 715 to 1,862 s each on 16 vCPUs (AMD EPYC, Intel Xeon).", "r²SCAN relaxation of the stack in our DFT code, 10 runs (379 atoms): 318 to 769 s each on 16 vCPUs (AMD EPYC, Intel Xeon).", "melt, quench and vibrations of the glass with PET-MAD, on its energy's gradient, 6 runs (112 atoms): 5,863 to 6,122 s each on 4 vCPUs (AMD EPYC).", "r²SCAN relaxation of the glass in our DFT code, 6 runs (112 atoms): 132 to 457 s each on 16 vCPUs (AMD EPYC).", "levels of the glass in our DFT code, once with HSE06 and twice with dielectric-dependent PBE0, 6 runs (112 atoms): 163 to 801 s each on 16 vCPUs (AMD EPYC, Intel Xeon)."]}